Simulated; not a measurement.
{"formula": "TlSbSe2", "space_group": "P2_1/m", "property": "band gap", "method": {"name": "HSE06, without phonons or spin–orbit coupling, but for the values that name the coupling", "program": "dft"}, "notes": ["HSE06's band edges were sought on its k-mesh, at points where the ground state's bands lie at or near their edges, and where its own levels pointed to a narrower gap. So a place that symmetry doesn't fix is usually taken from those bands, and is only rough.", "The change that spin–orbit coupling makes to the gap is from HSE06 made self-consistent with it.", "In our tests on 16 gaps under 4 eV, HSE06 with the coupling was 0.2 eV narrower than measured on average, and it can be 1 eV narrower in an ionic crystal.", "Coordinates of k are in the reciprocal axes of the conventional cell."], "values": {"band_gap_eV": 0.98, "gap_type": "indirect", "valence_top_at": "near k = (0.25, 0, 0.22)", "conduction_bottom_at": "near k = (0.27, 0, −0.54)", "least_direct_gap_eV": 1.01, "least_direct_gap_at": "near k = (0.27, 0, 0.35)", "band_gap_with_spin_orbit_eV": 0.87, "gap_type_with_spin_orbit": "indirect, but nearly direct", "least_direct_gap_with_spin_orbit_eV": 0.89}, "measured": ["Measured on TlSbSe2 (monoclinic, P21): band gap 0.82 eV (single crystal)."], "structure": {"cell": {"a": 9.125, "b": 4.1, "c": 12.734, "beta": 109.8}, "sites": [["Tl", "2e", 0.0551, 0.25, 0.3558], ["Tl", "2e", 0.6862, 0.25, 0.1416], ["Sb", "2e", 0.1876, 0.25, 0.1106], ["Sb", "2e", 0.5818, 0.25, 0.3894], ["Se", "2e", 0.0603, 0.25, 0.8954], ["Se", "2e", 0.2073, 0.25, 0.6067], ["Se", "2e", 0.6065, 0.25, 0.8852], ["Se", "2e", 0.6541, 0.25, 0.6049]], "relaxed_in": "r²SCAN+rVV10", "starting_structure": "a measured one from the Crystallography Open Database"}, "ground_state": {"method": "r²SCAN+rVV10", "program": "dft", "energy_above_hull_meV_per_atom": 0, "band_gap_eV": 0.81, "band_gap_with_spin_orbit_eV": 0.71, "magnetic_order": "none"}, "notes_on_the_results": {"notes": ["At their nearest, the two edges' k-points lie 0.13 Å⁻¹ apart.", "The remaining notes are on the crystal's structure and ground state.", "The crystal's relaxation began in space group P2_1 with 16 atoms in the primitive cell, and ended within 0.03 Å of the higher symmetry of space group P2_1/m."], "on_the_method": {"known_error": "In our tests on 27 semiconductors to which it gave under 1 eV, HSE06 missed the measured gap by 0.2 eV on average."}}, "run_times": {"this_property": ["HSE06 single point with band energies (16 atoms, 48 k-points, bands at 10 k-points): 90 s on 32 vCPUs (AMD EPYC).", "HSE06 single point with band energies (16 atoms, 12 k-points, bands at 3 k-points): 67 s on 16 vCPUs (Intel Xeon).", "HSE06+SOC single point with band energies (16 atoms, 12 k-points, bands at 3 k-points): 4.1 min on 32 vCPUs (AMD EPYC).", "Together these used 3.3 vCPU-hours."]}}